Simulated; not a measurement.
{"formula": "Zn2Ga4Al3", "space_group": "P3m1", "property": "relaxed structure and formation energy", "method": {"name": "r²SCAN", "program": "dft", "known_error": "On alloys and other crystals with few anions or none in our tests, it missed measured formation enthalpies by 0.05 eV per atom and volumes by 1.5% on average. Its competing phases and elements may have used any of our builds. Put on one zero, their energies agreed within 0.13 meV per atom in nine of ten, but about one magnetic run in fifty ended in another state."}, "notes": ["A learned potential took the relaxation's first steps, and DFT finished it. No distortion of lower symmetry was looked for, except any that an order of spins or orbitals brings, so the crystal may be unstable against one.", "The hull is built from a list of measured and predicted phases of these elements, in the same method. Most of those were relaxed by a learned potential and then loosely by DFT, which in a few left the potential's cell as it was.", "The states at the Fermi level are averaged over about 0.1 eV.", "A label such as Zn1 counts that element's sites, in the structure's order.", "The formation energy is relative to hcp Zn, α-Ga and fcc Al.", "Our list of phases has no other structure of this formula, so none was compared."], "structure": {"cell": {"a": 2.859, "c": 21.111}, "sites": [["Zn", "1a", 0, 0, 0], ["Zn", "1a", 0, 0, 0.2096], ["Ga", "1a", 0, 0, 0.331], ["Ga", "1a", 0, 0, 0.5519], ["Ga", "1b", "1/3", "2/3", 0.6685], ["Ga", "1b", "1/3", "2/3", 0.8917], ["Al", "1a", 0, 0, 0.7799], ["Al", "1b", "1/3", "2/3", 0.1053], ["Al", "1b", "1/3", "2/3", 0.4404]], "relaxed_in": "r²SCAN", "before_relaxation": {"source": "a calculated one from the Alexandria database", "space_group": "P3m1", "cell": {"a": 2.901, "c": 21.494}, "sites": [["Zn", "1a", 0, 0, 0], ["Zn", "1a", 0, 0, 0.2083], ["Ga", "1a", 0, 0, 0.33], ["Ga", "1a", 0, 0, 0.5519], ["Ga", "1b", "1/3", "2/3", 0.6681], ["Ga", "1b", "1/3", "2/3", 0.8927], ["Al", "1a", 0, 0, 0.7814], ["Al", "1b", "1/3", "2/3", 0.1047], ["Al", "1b", "1/3", "2/3", 0.4393]]}}, "values": {"formation_energy_eV_per_atom": 0.123, "energy_above_hull_meV_per_atom": 123, "cohesive_energy_eV_per_atom": 2.66, "band_gap_eV": 0.0, "states_at_fermi_level_per_eV_per_atom": 0.35, "unenhanced_sommerfeld_coefficient_mJ_per_K2_per_mol_of_atoms": 0.84, "density_g_per_cm3": 5.45, "volume_Å3_per_atom": 16.6, "magnetic_order": "none", "dimensions_of_bonding": 3, "is_polar": true, "nearest_neighbours_Å": {"Zn–Ga": 2.56, "Zn–Al": 2.75, "Ga–Al": 2.84, "Ga–Ga": 2.86}, "neighbours": {"Zn1": "3 Al at 2.77 Å, 3 Ga at 2.82 Å and 6 Zn at 2.86 Å [anticuboctahedron]", "Zn2": "1 Ga at 2.56 Å, 3 Al at 2.75 Å and 6 Zn at 2.86 Å", "Ga1": "1 Zn at 2.56 Å, 3 Al at 2.84 Å and 6 Ga at 2.86 Å", "Ga2 and Ga3": "9 Ga at 2.86 to 2.96 Å and 3 Al at 2.87 to 2.88 Å [anticuboctahedron]", "Ga4": "3 Zn at 2.82 Å, 6 Ga at 2.86 Å and 3 Al at 2.88 Å [anticuboctahedron]", "Al1 and Al3": "6 Al at 2.86 Å and 6 Ga at 2.84 to 2.88 Å [anticuboctahedron]", "Al2": "6 Zn (3 at 2.75 and 3 at 2.77 Å) and 6 Al at 2.86 Å [anticuboctahedron]"}, "lowest_mixture_of_other_formulas": [{"formula": "Ga", "share_of_atoms": 0.444}, {"formula": "Al", "share_of_atoms": 0.333}, {"formula": "Zn", "share_of_atoms": 0.222}], "energy_above_that_mixture_meV_per_atom": 123}, "notes_on_the_results": {"notes": ["No moments survive from a start with parallel spins."]}, "run_times": {"relaxation_and_ground_state": ["The learned potential PET-MAD, first guess at the structure, which DFT may not use (9 atoms): 13 s on 4 vCPUs (AMD EPYC).", "r²SCAN single point, 3 runs (9 atoms): from 8 s (288 k-points, light settings) to 14 s (128 k-points, spin-polarised) on 4 vCPUs (AMD EPYC), summing to 35 s.", "r²SCAN relaxation, 2 runs (9 atoms): 12 s (338 k-points, 7 steps) and 16 s (867 k-points, 4 steps) on 16 vCPUs (AMD EPYC).", "r²SCAN single point with band energies (9 atoms, 392 k-points, bands at 182 k-points): 9 s on 16 vCPUs (AMD EPYC).", "Together these used 13 vCPU-minutes."]}}